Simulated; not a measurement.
{"material": "amorphous Ba₀.₈La₀.₂O₁.₁ on Si", "family": "amorphous insulators on silicon, germanium and other cubic channels", "design": {"channel": "Si", "host": "Ba", "guest": "La", "share": 0.2, "nitrogen": 0}, "what": "one periodic stack of amorphous Ba₀.₈La₀.₂O₁.₁ and Si(001), with two interfaces", "formula": "Ba40La10O71Si88", "method": "A stack is periodic, with two abrupt interfaces on Si(001), and has no native oxide, interlayer, hydrogen or fixed charge. The insulator has just enough extra anions to take the electrons of the faces' cut bonds. The insulator was melted and quenched between the faces by the learned potential PET-MAD, with every mass set to 25 u, under restraints that keep the channel whole, its back bonds free of anions, the anions apart and the film unpolarised. Then r²SCAN relaxed it for up to about eight steps at one k-point, with the channel's inner planes held, and lined up the two sides by the potentials at their atoms. The insulator's edges are medians over 6 cells of the glass alone, which PET-MAD quenched and r²SCAN relaxed. They are from PBE0 with 1/ε∞ of exact exchange, in one snapshot of PET-MAD's zero-point and 300 K vibrations. The channel's edges are HSE06's at r²SCAN's lattice, with the valence edge raised as spin–orbit coupling raises r²SCAN's. The code is our DFT code, but for the channel's lattice and spin–orbit shift and the glass's ε∞, which are VASP's.", "check_against_measurements": {"summary": "This method failed its check, against internal photoemission from one group on 12 channels and photoemission from seven groups on silicon. Between channels, a change in the insulator's conduction edge over the channel's valence edge was 0.68 eV off (root mean square), where 0.5 was allowed and predicting no change gives 0.70. A change of insulator was 0.69 eV off for electrons, against 0.64, and 0.87 for holes, against 0.92. Without silica, both were about twice as far off as predicting no change. Against internal photoemission, the conduction edges of insulators other than silica lay 0.5 eV too low on silicon, on average, and 0.5 eV too high on germanium. Barriers for holes were 0.7 eV too high on average, and Al₂O₃'s and HfO₂'s on silicon 0.9 to 2.3 eV too high. Nine of the alloy channels weren't compared, SiGe among them. The channel's gap, which the barrier for electrons subtracts, is unchecked, as are the density, the permittivity and the bonds.", "properties": {}}, "caveats": ["The potential feels no long-range field, and it sets where the ions near the interface end up, and so the interface's dipole. Melting eight pairs again in r²SCAN moved their mean barriers by up to 0.7 eV, and the standard errors leave that out.", "A stack has a gap if r²SCAN gives it over 0.3 eV at its one k-point. The others are averaged in, and the mean is unsound if they are the majority.", "By our own rule, a cell is partly crystallised if its cations' strongest Bragg peak is over half a perfect crystal's. Glassy ones have 0.15 to 0.4 of it, and some lie between.", "The hybrid's gaps of these glasses can miss those of real films by about 2 eV either way. Silica's is 9.9 eV against a measured 8.9 (Afanas'ev and Stesmans, 2000)."], "this_stack": {"electron_barrier_ev": 1.848, "hole_barrier_ev": 1.241, "r2scan_gap_at_one_k_point_ev": 0.277}, "mean_of_all_stacks": {"electron_barrier_ev": 1.065, "hole_barrier_ev": 2.023, "percent_with_a_gap": 60.0}, "partly_crystallised": false, "strongest_bragg_peak_of_the_cations": 0.268, "mean_atom_of_the_channel_faces": {"bonds_to_insulator_anions": 1.875, "bonds_to_insulator_cations": 0.0, "bonds_along_the_face": 0.125, "share_with_under_four_bonds": 0.0}, "largest_force_left_ev_angstrom": 0.239, "quench_ps": 13.8, "structure_from_learned_potential": {"lattice_angstrom": [[10.88, 0.0, 0.0], [0.0, 10.88, 0.0], [0.0, 0.0, 39.464]], "sites_fractional": [["Si", 0.0403, 0.0341, 0.3414], ["Si", 0.1962, 0.1972, 0.3415], ["Si", 0.021, 0.5134, 0.3446], ["Si", 0.2356, 0.7229, 0.3471], ["Si", 0.5187, 0.0169, 0.3454], ["Si", 0.7347, 0.224, 0.3478], ["Si", 0.5302, 0.52, 0.3452], ["Si", 0.7368, 0.7388, 0.3458], ["Si", 0.124, 0.3691, 0.3097], ["Si", 0.3723, 0.1225, 0.3116], ["Si", 0.1317, 0.8706, 0.3114], ["Si", 0.3787, 0.6207, 0.3111], ["Si", 0.6323, 0.3717, 0.312], ["Si", 0.8768, 0.1235, 0.3106], ["Si", 0.6265, 0.8762, 0.3102], ["Si", 0.8786, 0.627, 0.3114], ["Si", 0.996, 0.2504, 0.2751], ["Si", 0.2522, 0.9972, 0.2759], ["Si", 0.001, 0.752, 0.2763], ["Si", 0.2517, 0.4973, 0.2762], ["Si", 0.4988, 0.2516, 0.2772], ["Si", 0.7514, 0.9997, 0.2757], ["Si", 0.4988, 0.751, 0.2762], ["Si", 0.7532, 0.4999, 0.2767], ["Si", 0.125, 0.125, 0.2412], ["Si", 0.375, 0.375, 0.2412], ["Si", 0.125, 0.625, 0.2412], ["Si", 0.375, 0.875, 0.2412], ["Si", 0.625, 0.125, 0.2412], ["Si", 0.875, 0.375, 0.2412], ["Si", 0.625, 0.625, 0.2412], ["Si", 0.875, 0.875, 0.2412], ["Si", 0.0, 0.0, 0.2068], ["Si", 0.25, 0.25, 0.2068], ["Si", 0.0, 0.5, 0.2068], ["Si", 0.25, 0.75, 0.2068], ["Si", 0.5, 0.0, 0.2068], ["Si", 0.75, 0.25, 0.2068], ["Si", 0.5, 0.5, 0.2068], ["Si", 0.75, 0.75, 0.2068], ["Si", 0.125, 0.375, 0.1723], ["Si", 0.375, 0.125, 0.1723], ["Si", 0.125, 0.875, 0.1723], ["Si", 0.375, 0.625, 0.1723], ["Si", 0.625, 0.375, 0.1723], ["Si", 0.875, 0.125, 0.1723], ["Si", 0.625, 0.875, 0.1723], ["Si", 0.875, 0.625, 0.1723], ["Si", 0.0, 0.25, 0.1378], ["Si", 0.25, 0.0, 0.1378], ["Si", 0.0, 0.75, 0.1378], ["Si", 0.25, 0.5, 0.1378], ["Si", 0.5, 0.25, 0.1378], ["Si", 0.75, 0.0, 0.1378], ["Si", 0.5, 0.75, 0.1378], ["Si", 0.75, 0.5, 0.1378], ["Si", 0.125, 0.125, 0.1034], ["Si", 0.375, 0.375, 0.1034], ["Si", 0.125, 0.625, 0.1034], ["Si", 0.375, 0.875, 0.1034], ["Si", 0.625, 0.125, 0.1034], ["Si", 0.875, 0.375, 0.1034], ["Si", 0.625, 0.625, 0.1034], ["Si", 0.875, 0.875, 0.1034], ["Si", 0.0009, 0.0006, 0.068], ["Si", 0.249, 0.2499, 0.0674], ["Si", 0.0003, 0.5, 0.0681], ["Si", 0.2518, 0.7508, 0.0693], ["Si", 0.4966, 0.0024, 0.0686], ["Si", 0.7506, 0.2502, 0.0686], ["Si", 0.4996, 0.502, 0.0678], ["Si", 0.7489, 0.7505, 0.0678], ["Si", 0.1266, 0.3764, 0.0321], ["Si", 0.37, 0.1219, 0.032], ["Si", 0.1342, 0.8798, 0.0343], ["Si", 0.3753, 0.63, 0.0332], ["Si", 0.6261, 0.3768, 0.0336], ["Si", 0.8764, 0.1257, 0.0331], ["Si", 0.6214, 0.8781, 0.0339], ["Si", 0.8757, 0.6265, 0.0328], ["Si", 0.9822, 0.2682, 0.9979], ["Si", 0.2672, 0.9793, 0.9941], ["Si", 0.0264, 0.739, 0.0019], ["Si", 0.2318, 0.526, 0.9987], ["Si", 0.5151, 0.2333, 0.0007], ["Si", 0.7265, 0.0226, 0.0], ["Si", 0.4797, 0.7752, 0.9985], ["Si", 0.7728, 0.4775, 0.9984], ["O", 0.2845, 0.7637, 0.3834], ["Ba", 0.1115, 0.4564, 0.5085], ["O", 0.083, 0.493, 0.7104], ["O", 0.7942, 0.9408, 0.8061], ["O", 0.3783, 0.5866, 0.7118], ["O", 0.9272, 0.0659, 0.6707], ["La", 0.0505, 0.9, 0.6537], ["O", 0.6308, 0.6312, 0.352], ["O", 0.0094, 0.1098, 0.4532], ["O", 0.6219, 0.1245, 0.3543], ["O", 0.0357, 0.8204, 0.708], ["O", 0.2543, 0.5115, 0.7852], ["O", 0.032, 0.2441, 0.532], ["Ba", 0.6307, 0.1619, 0.9224], ["La", 0.6466, 0.8559, 0.7683], ["Ba", 0.3157, 0.865, 0.5898], ["O", 0.2648, 0.9635, 0.5305], ["O", 0.472, 0.9676, 0.381], ["Ba", 0.7033, 0.0226, 0.6712], ["O", 0.5901, 0.2136, 0.6467], ["O", 0.4799, 0.4617, 0.8257], ["Ba", 0.4634, 0.8491, 0.9113], ["O", 0.081, 0.4718, 0.8982], ["O", 0.6219, 0.1287, 0.9904], ["Ba", 0.1475, 0.6595, 0.9208], ["Ba", 0.9993, 0.2846, 0.6769], ["Ba", 0.2555, 0.9743, 0.4189], ["La", 0.3867, 0.139, 0.6465], ["La", 0.4619, 0.5319, 0.7701], ["O", 0.5606, 0.0313, 0.8737], ["O", 0.3932, 0.2161, 0.4525], ["Ba", 0.264, 0.4559, 0.8491], ["Ba", 0.3937, 0.479, 0.5822], ["O", 0.2032, 0.0411, 0.6241], ["Ba", 0.8616, 0.6491, 0.69], ["O", 0.4449, 0.9064, 0.457], ["O", 0.8372, 0.7285, 0.5484], ["Ba", 0.1716, 0.6697, 0.742], ["O", 0.0215, 0.2233, 0.9603], ["Ba", 0.206, 0.1514, 0.4975], ["O", 0.6955, 0.0956, 0.7359], ["Ba", 0.5183, 0.7456, 0.4125], ["O", 0.7787, 0.4055, 0.6856], ["Ba", 0.3331, 0.063, 0.8466], ["O", 0.7688, 0.9786, 0.9624], ["O", 0.6004, 0.5361, 0.6121], ["Ba", 0.0846, 0.6228, 0.4294], ["Ba", 0.9284, 0.0025, 0.743], ["O", 0.6665, 0.7751, 0.8866], ["Ba", 0.2137, 0.528, 0.6596], ["O", 0.8786, 0.6875, 0.4628], ["Ba", 0.5676, 0.2665, 0.8394], ["La", 0.9746, 0.0097, 0.9373], ["O", 0.3204, 0.3402, 0.5357], ["Ba", 0.59, 0.1172, 0.431], ["O", 0.8762, 0.3718, 0.9888], ["O", 0.591, 0.6783, 0.7974], ["O", 0.1386, 0.8245, 0.4576], ["O", 0.1235, 0.6292, 0.9895], ["Ba", 0.9024, 0.9002, 0.4318], ["La", 0.4817, 0.1359, 0.7462], ["O", 0.2697, 0.5248, 0.4626], ["O", 0.9444, 0.8714, 0.8971], ["Ba", 0.345, 0.7279, 0.4938], ["Ba", 0.4954, 0.0037, 0.512], ["O", 0.1988, 0.2212, 0.3822], ["Ba", 0.7493, 0.3687, 0.6212], ["O", 0.7321, 0.5185, 0.9608], ["O", 0.3608, 0.2104, 0.7021], ["O", 0.9754, 0.4588, 0.3798], ["O", 0.5387, 0.8036, 0.5399], ["La", 0.5913, 0.6062, 0.8543], ["Ba", 0.5087, 0.5008, 0.9381], ["O", 0.6938, 0.7876, 0.7152], ["O", 0.3468, 0.2521, 0.8778], ["Ba", 0.6739, 0.7539, 0.596], ["O", 0.4699, 0.28, 0.9638], ["Ba", 0.2444, 0.2691, 0.9367], ["O", 0.0034, 0.2135, 0.7422], ["O", 0.3757, 0.8762, 0.9837], ["O", 0.0154, 0.0179, 0.3813], ["O", 0.8465, 0.1271, 0.8995], ["Ba", 0.5276, 0.4033, 0.6831], ["Ba", 0.0505, 0.8369, 0.5164], ["Ba", 0.0024, 0.6332, 0.5909], ["O", 0.8816, 0.7767, 0.6356], ["O", 0.6583, 0.4215, 0.8846], ["O", 0.7835, 0.2577, 0.3849], ["Ba", 0.7757, 0.7429, 0.9432], ["O", 0.9897, 0.8005, 0.9661], ["Ba", 0.767, 0.4876, 0.4361], ["O", 0.4883, 0.481, 0.3823], ["Ba", 0.2011, 0.3198, 0.7488], ["La", 0.9907, 0.2469, 0.4105], ["O", 0.0034, 0.4123, 0.6189], ["Ba", 0.482, 0.4014, 0.4888], ["Ba", 0.3188, 0.3829, 0.4143], ["O", 0.9897, 0.3901, 0.451], ["O", 0.2108, 0.0244, 0.9583], ["O", 0.6777, 0.2971, 0.4678], ["Ba", 0.7881, 0.3178, 0.7443], ["O", 0.3186, 0.3412, 0.6268], ["O", 0.5553, 0.3577, 0.7489], ["Ba", 0.8852, 0.3726, 0.9138], ["O", 0.4618, 0.9196, 0.7446], ["O", 0.1788, 0.7304, 0.6289], ["Ba", 0.1335, 0.2399, 0.5884], ["O", 0.1705, 0.661, 0.5414], ["La", 0.7788, 0.9448, 0.8628], ["Ba", 0.8502, 0.1794, 0.497], ["O", 0.587, 0.6165, 0.4677], ["O", 0.4862, 0.9352, 0.638], ["O", 0.7384, 0.9614, 0.4798], ["O", 0.7693, 0.7912, 0.3823], ["O", 0.3859, 0.1706, 0.7975], ["O", 0.4018, 0.6451, 0.8863], ["O", 0.2802, 0.4909, 0.9613], ["Ba", 0.4688, 0.7937, 0.6908], ["O", 0.5403, 0.7245, 0.9638], ["La", 0.7159, 0.7517, 0.5003], ["O", 0.128, 0.6175, 0.3545]]}, "structure_after_r2scan": {"lattice_angstrom": [[10.88, 0.0, 0.0], [0.0, 10.88, 0.0], [0.0, 0.0, 39.464]], "sites_fractional": [["Si", 0.0397, 0.036, 0.3426], ["Si", 0.1942, 0.1993, 0.3423], ["Si", 0.0191, 0.5141, 0.3453], ["Si", 0.2323, 0.7243, 0.3485], ["Si", 0.5146, 0.0182, 0.3466], ["Si", 0.732, 0.2234, 0.3492], ["Si", 0.5287, 0.5192, 0.3466], ["Si", 0.7332, 0.7389, 0.3471], ["Si", 0.1234, 0.3702, 0.3096], ["Si", 0.37, 0.1252, 0.3115], ["Si", 0.1297, 0.8721, 0.3116], ["Si", 0.3769, 0.6216, 0.3118], ["Si", 0.6314, 0.372, 0.3123], ["Si", 0.8754, 0.1236, 0.311], ["Si", 0.6232, 0.8765, 0.3106], ["Si", 0.8758, 0.6278, 0.3115], ["Si", 0.9954, 0.2499, 0.2756], ["Si", 0.2517, 0.9972, 0.2762], ["Si", 0.0006, 0.7516, 0.2769], ["Si", 0.2516, 0.498, 0.2768], ["Si", 0.4992, 0.2514, 0.2776], ["Si", 0.7501, 0.9992, 0.2766], ["Si", 0.4981, 0.7501, 0.2767], ["Si", 0.7522, 0.4997, 0.277], ["Si", 0.125, 0.125, 0.2412], ["Si", 0.375, 0.375, 0.2412], ["Si", 0.125, 0.625, 0.2412], ["Si", 0.375, 0.875, 0.2412], ["Si", 0.625, 0.125, 0.2412], ["Si", 0.875, 0.375, 0.2412], ["Si", 0.625, 0.625, 0.2412], ["Si", 0.875, 0.875, 0.2412], ["Si", 0.0, 0.0, 0.2068], ["Si", 0.25, 0.25, 0.2068], ["Si", 0.0, 0.5, 0.2068], ["Si", 0.25, 0.75, 0.2068], ["Si", 0.5, 0.0, 0.2068], ["Si", 0.75, 0.25, 0.2068], ["Si", 0.5, 0.5, 0.2068], ["Si", 0.75, 0.75, 0.2068], ["Si", 0.125, 0.375, 0.1723], ["Si", 0.375, 0.125, 0.1723], ["Si", 0.125, 0.875, 0.1723], ["Si", 0.375, 0.625, 0.1723], ["Si", 0.625, 0.375, 0.1723], ["Si", 0.875, 0.125, 0.1723], ["Si", 0.625, 0.875, 0.1723], ["Si", 0.875, 0.625, 0.1723], ["Si", 0.0, 0.25, 0.1378], ["Si", 0.25, 0.0, 0.1378], ["Si", 0.0, 0.75, 0.1378], ["Si", 0.25, 0.5, 0.1378], ["Si", 0.5, 0.25, 0.1378], ["Si", 0.75, 0.0, 0.1378], ["Si", 0.5, 0.75, 0.1378], ["Si", 0.75, 0.5, 0.1378], ["Si", 0.125, 0.125, 0.1034], ["Si", 0.375, 0.375, 0.1034], ["Si", 0.125, 0.625, 0.1034], ["Si", 0.375, 0.875, 0.1034], ["Si", 0.625, 0.125, 0.1034], ["Si", 0.875, 0.375, 0.1034], ["Si", 0.625, 0.625, 0.1034], ["Si", 0.875, 0.875, 0.1034], ["Si", 0.0002, 0.0, 0.0683], ["Si", 0.2509, 0.2488, 0.0678], ["Si", 0.9999, 0.5001, 0.0682], ["Si", 0.2519, 0.7501, 0.0695], ["Si", 0.4962, 0.003, 0.0694], ["Si", 0.7504, 0.2496, 0.069], ["Si", 0.501, 0.4996, 0.0682], ["Si", 0.7495, 0.7505, 0.0682], ["Si", 0.1262, 0.3732, 0.0332], ["Si", 0.3725, 0.1217, 0.0324], ["Si", 0.1311, 0.8775, 0.035], ["Si", 0.3768, 0.6276, 0.0341], ["Si", 0.626, 0.3734, 0.0337], ["Si", 0.8729, 0.1232, 0.0338], ["Si", 0.6221, 0.8802, 0.0356], ["Si", 0.8753, 0.6276, 0.033], ["Si", 0.9801, 0.2651, 0.9997], ["Si", 0.2661, 0.9773, 0.9963], ["Si", 0.027, 0.7366, 0.0013], ["Si", 0.2315, 0.523, 0.0005], ["Si", 0.5192, 0.2288, 0.9997], ["Si", 0.7246, 0.0198, 0.9999], ["Si", 0.4826, 0.776, 0.0009], ["Si", 0.7733, 0.4765, 0.9997], ["O", 0.2783, 0.7645, 0.3851], ["Ba", 0.092, 0.4701, 0.5098], ["O", 0.0296, 0.5077, 0.7142], ["O", 0.7879, 0.9354, 0.8032], ["O", 0.3318, 0.6131, 0.7173], ["O", 0.8938, 0.0849, 0.6725], ["La", 0.0183, 0.9211, 0.6544], ["O", 0.6285, 0.6307, 0.3532], ["O", 0.0154, 0.1108, 0.4538], ["O", 0.6196, 0.124, 0.3546], ["O", 0.0057, 0.8304, 0.7075], ["O", 0.2134, 0.5084, 0.7871], ["O", 0.0124, 0.2594, 0.5336], ["Ba", 0.5925, 0.1973, 0.9104], ["La", 0.6183, 0.8668, 0.7728], ["Ba", 0.2908, 0.8923, 0.5937], ["O", 0.2538, 0.9709, 0.5309], ["O", 0.4651, 0.9715, 0.3821], ["Ba", 0.6655, 0.0508, 0.672], ["O", 0.5586, 0.242, 0.644], ["O", 0.4331, 0.4781, 0.8317], ["Ba", 0.4669, 0.8759, 0.9171], ["O", 0.0929, 0.437, 0.8997], ["O", 0.6234, 0.1252, 0.9873], ["Ba", 0.1603, 0.6397, 0.9191], ["Ba", 0.9611, 0.3072, 0.676], ["Ba", 0.2443, 0.9792, 0.4222], ["La", 0.3549, 0.1697, 0.648], ["La", 0.4175, 0.5474, 0.7744], ["O", 0.5718, 0.0438, 0.8625], ["O", 0.3806, 0.2199, 0.4571], ["Ba", 0.2312, 0.3845, 0.8436], ["Ba", 0.3518, 0.5195, 0.584], ["O", 0.172, 0.0703, 0.625], ["Ba", 0.8202, 0.6724, 0.69], ["O", 0.4366, 0.9072, 0.4581], ["O", 0.8168, 0.7319, 0.5499], ["Ba", 0.1135, 0.6749, 0.749], ["O", 0.0166, 0.2164, 0.9624], ["Ba", 0.1956, 0.1668, 0.501], ["O", 0.6655, 0.1289, 0.7359], ["Ba", 0.5099, 0.7512, 0.4144], ["O", 0.7415, 0.4309, 0.6826], ["Ba", 0.3544, 0.0428, 0.84], ["O", 0.7753, 0.9594, 0.9655], ["O", 0.5623, 0.5586, 0.6165], ["Ba", 0.0736, 0.6258, 0.4306], ["Ba", 0.8921, 0.0202, 0.7425], ["O", 0.6536, 0.7887, 0.8876], ["Ba", 0.1734, 0.5627, 0.6651], ["O", 0.868, 0.6917, 0.4644], ["Ba", 0.562, 0.2981, 0.829], ["La", 0.9667, 0.0071, 0.9367], ["O", 0.2929, 0.3636, 0.5406], ["Ba", 0.5778, 0.1224, 0.4336], ["O", 0.8793, 0.3732, 0.9909], ["O", 0.5414, 0.6973, 0.8028], ["O", 0.1301, 0.8228, 0.4593], ["O", 0.1246, 0.6257, 0.9912], ["Ba", 0.8945, 0.9044, 0.4329], ["La", 0.4595, 0.169, 0.7493], ["O", 0.2563, 0.5267, 0.4643], ["O", 0.9341, 0.8726, 0.8965], ["Ba", 0.335, 0.732, 0.4958], ["Ba", 0.4844, 0.0085, 0.5126], ["O", 0.1988, 0.2252, 0.3828], ["Ba", 0.7196, 0.3916, 0.6187], ["O", 0.7311, 0.5151, 0.9621], ["O", 0.342, 0.2331, 0.7041], ["O", 0.9733, 0.4587, 0.3802], ["O", 0.5268, 0.8097, 0.5406], ["La", 0.5502, 0.6225, 0.8585], ["Ba", 0.5046, 0.511, 0.9412], ["O", 0.6483, 0.8099, 0.7175], ["O", 0.3558, 0.2103, 0.8834], ["Ba", 0.652, 0.7679, 0.5959], ["O", 0.4666, 0.282, 0.9646], ["Ba", 0.2394, 0.2633, 0.9375], ["O", 0.9666, 0.2308, 0.7446], ["O", 0.3757, 0.8746, 0.9871], ["O", 0.0144, 0.0182, 0.3823], ["O", 0.8364, 0.1291, 0.9008], ["Ba", 0.4951, 0.4419, 0.6777], ["Ba", 0.0419, 0.8459, 0.5166], ["Ba", 0.9813, 0.651, 0.592], ["O", 0.8542, 0.7953, 0.6358], ["O", 0.6375, 0.4271, 0.8848], ["O", 0.7796, 0.2556, 0.3865], ["Ba", 0.7812, 0.7351, 0.9393], ["O", 0.9934, 0.7941, 0.965], ["Ba", 0.7528, 0.4896, 0.4364], ["O", 0.4884, 0.4771, 0.3835], ["Ba", 0.1647, 0.3296, 0.7471], ["La", 0.9883, 0.2488, 0.4114], ["O", 0.9685, 0.4329, 0.6201], ["Ba", 0.4686, 0.4085, 0.4931], ["Ba", 0.3153, 0.3865, 0.4168], ["O", 0.9679, 0.3864, 0.4527], ["O", 0.2096, 0.0213, 0.9608], ["O", 0.6606, 0.3049, 0.4695], ["Ba", 0.7653, 0.3511, 0.7426], ["O", 0.2876, 0.3855, 0.6327], ["O", 0.5437, 0.3783, 0.7642], ["Ba", 0.8824, 0.3608, 0.9149], ["O", 0.4345, 0.957, 0.7569], ["O", 0.1525, 0.7579, 0.6301], ["Ba", 0.1105, 0.2707, 0.59], ["O", 0.1569, 0.6691, 0.5444], ["La", 0.7728, 0.9529, 0.8611], ["Ba", 0.8454, 0.1929, 0.4948], ["O", 0.5722, 0.6186, 0.4694], ["O", 0.444, 0.967, 0.6461], ["O", 0.7284, 0.9677, 0.4795], ["O", 0.7673, 0.7916, 0.3833], ["O", 0.3504, 0.2112, 0.8013], ["O", 0.3889, 0.6767, 0.8973], ["O", 0.2804, 0.4855, 0.9634], ["Ba", 0.4171, 0.8313, 0.6998], ["O", 0.5477, 0.731, 0.9664], ["La", 0.7044, 0.7565, 0.5004], ["O", 0.1247, 0.6187, 0.3547]]}, "definitions": "The barrier for holes is the channel's valence edge less the insulator's, and that for electrons is the insulator's conduction edge less the channel's. By our own rule, the glass's valence edge passes over one filled level for every 20 anions, which in oxides usually puts it 0.2 to 0.7 eV under the highest, and with nitrogen can put it further. Its conduction edge passes over up to as many empty levels that are spread over fewer than ten atoms.", "run_times": ["r²SCAN and HSE06 on the channel's crystal in our DFT code (8 atoms): 26 s on 16 vCPUs (Intel Xeon).", "melt, quench and vibrations of the glass with PET-MAD, 6 runs (84 atoms): 1,101 to 1,841 s each on 4 vCPUs (AMD EPYC).", "r²SCAN relaxation of the glass in our DFT code, 6 runs (84 atoms): 346 to 811 s each on 16 vCPUs (AMD EPYC, Intel Xeon).", "levels of the glass in our DFT code, once with HSE06 and twice with dielectric-dependent PBE0, 6 runs (84 atoms): 245 to 793 s each on 16 vCPUs (AMD EPYC, Intel Xeon).", "melt and quench of the insulator on the channel with PET-MAD, 10 runs (209 atoms): 511 to 1,173 s each on 16 vCPUs (AMD EPYC, Intel Xeon).", "r²SCAN relaxation of the stack in our DFT code, 10 runs (209 atoms): 166 to 552 s each on 16 vCPUs (AMD EPYC, Intel Xeon)."]}